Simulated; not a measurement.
{"formula": "MgTiRhIn", "space_group": "F-43m", "property": "refractive index and optical absorption", "method": {"name": "r²SCAN by independent particles, moved to HSE06's gap, without excitons, local fields, phonons or spin–orbit coupling", "program": "dft", "known_error": "In our tests on 54 crystals with direct gaps over 1.2 eV, it missed the refractive index measured below the gap by 3% on average, while Abbe numbers were about a quarter too high, and absorption near the edge was often only half the measured."}, "notes": ["The onsets share the error of HSE06's gap. In our tests on 13 compounds of Ru, Rh or Os without moments, to which it gave under 2.3 eV, HSE06's gap was always wider than the measured one, by 0.35 eV on average.", "The remaining notes are on the crystal's structure and ground state.", "In an intermetallic compound, boride, carbide or silicide of a transition metal, the gap in r²SCAN can be too wide as well as too narrow."], "caution": "Some of these results are doubtful; see the notes after them.", "structure": {"cell": {"a": 6.428}, "sites": [["Mg", "4a", 0, 0, 0], ["Ti", "4c", 0.25, 0.25, 0.25], ["Rh", "4b", 0.5, 0.5, 0.5], ["In", "4d", 0.75, 0.75, 0.75]], "relaxed_in": "r²SCAN", "starting_structure": "a calculated one from the Open Quantum Materials Database"}, "values": {"refractive_index_at_long_wavelengths": 4.61, "electronic_permittivity": 21.3, "refractive_index_at_589_nm": 5.04, "abbe_number": null, "onset_of_direct_absorption_at_1_per_μm_eV": 1.64, "onset_above_band_gap_eV": 0.84, "onset_of_direct_absorption_at_10_per_μm_eV": 1.72, "direct_absorption_at_589_nm_per_μm": 92, "efficiency_of_an_ideal_solar_cell_0.5_μm_thick_by_direct_absorption_percent": 11.3}, "ground_state": {"method": "r²SCAN", "program": "dft", "energy_above_hull_meV_per_atom": 74, "magnetic_order": "none"}, "notes_on_the_results": {"notes": ["Every transition is moved up by 0.33 eV, which makes the least direct gap 1.62 eV, as in HSE06. The band gap in HSE06 is 0.81 eV, and without phonons nothing is absorbed between the two.", "The transition across r²SCAN's least direct gap, at L, is weak: its Kane energy 2|p|²/m is 0.05 eV, as a mean over polarisations. That is summed over the 2 transitions within about 0.03 eV of the lowest. The first transition at that point whose mean Kane energy is 1 eV or more lies 0.13 eV higher.", "Up to 9 eV, the mean ε₂, smoothed by 0.1 eV, has peaks of 53 at 2.0 eV, 27 at 3.7 eV, 12 at 5.3 eV and 7.2 at 7.1 eV.", "Light of 589 nm lies above the direct gap, so the index there is the real part of a complex one, which we haven't tested and which can change fast with the wavelength. The index doesn't rise from 656 nm to 486, where it is 8.33 and 3.37, so it has no Abbe number.", "Sunlight (AM1.5G) offers 54.1 mA/cm² above the band gap of 0.81 eV, of which a film 500 nm thick on a mirror, with no reflection at its front, absorbs 24.4 by direct transitions. With only the radiative loss of a perfect absorber with that gap, a film's efficiency would be 11.3%. With so indirect a gap a real film also absorbs with a phonon's help, as silicon does, and could be far more efficient."]}, "run_times": {"this_property": ["HSE06 single point (4 atoms, 6×6×6 k-mesh): 8 s on 16 vCPUs (Intel Xeon).", "r²SCAN single point with independent-particle optics (4 atoms, 8×8×8 k-mesh, 51 bands, k·p interpolation between the k-points): 13 s on 4 vCPUs (AMD EPYC).", "r²SCAN single point with independent-particle optics (4 atoms, 8×8×8 k-mesh, 1 k-point for the optics, 17 empty bands): 5 s on 4 vCPUs (AMD EPYC).", "Together these used 3.3 vCPU-minutes."]}}